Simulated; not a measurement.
{"series": "Ions by the loss of H from GeHₙMe, in the gas", "what_changes": "the number of H ligands, n", "about": "These values are gathered from the members' own records, and the series may have further members that aren't given here. A pair of members is compared in the methods that have both. The methods disagree on it if two put it in opposite orders, each by more than any stated margin, and it's otherwise too close to tell if one is within that margin. Signs are counted likewise. A percentage is null where the mean size is within the margin. Agreement between methods doesn't show that they're right.", "quantities": [{"quantity": "the threshold at 0 K of dissociative attachment, with the electron on what is lost, in eV", "methods_and_checks": ["A threshold is the least energy that an electron has to bring for the parts at rest, with no barrier or resonance calculated, and a negative one means that the step gives out energy. Single points in PySCF, in a triple-zeta basis with diffuse functions (quadruple zeta for CCSD(T)), on ωB97X-D3(BJ) structures, with a shared spin–orbit shift and, unless the value is vertical, zero-point energy. A member may never have been made. Each ion has the lowest form that any start reached. Other isomers weren't searched for, and may lie lower. Thresholds of attachment aren't checked against measurements."], "members": [{"member": "e⁻ + GeHMe → GeMe + H⁻", "ωB97M-V": 2.12, "PBE0-D3(BJ)": 2.2, "r²SCAN-D4": 2.14, "B2GP-PLYP-D3(BJ)": 2.31, "CCSD(T)": 2.19}, {"member": "e⁻ + GeH2Me → GeHMe + H⁻", "ωB97M-V": 1.54, "PBE0-D3(BJ)": 1.8, "r²SCAN-D4": 1.85, "B2GP-PLYP-D3(BJ)": 1.83, "CCSD(T)": 1.66}, {"member": "e⁻ + GeH3Me → GeH2Me + H⁻", "ωB97M-V": 2.81, "PBE0-D3(BJ)": 2.88, "r²SCAN-D4": 2.8, "B2GP-PLYP-D3(BJ)": 3.03, "CCSD(T)": 2.91}], "agreement": {"margin": 0.05, "all methods": {"on_each_member's_sign": {"agree": 3, "disagree": 0}, "on_each_pair's_order": {"agree": 3, "disagree": 0}}, "PBE0-D3(BJ) against ωB97M-V": {"on_each_member's_sign": {"agree": 3, "disagree": 0}, "on_each_pair's_order": {"agree": 3, "disagree": 0}, "mean_difference": 0.137, "mean_absolute_difference_as_percent_of_the_mean_size": 6.3, "mean_absolute_difference_in_changes_between_members_as_percent_of_their_mean_size": 15.0}, "r²SCAN-D4 against ωB97M-V": {"on_each_member's_sign": {"agree": 3, "disagree": 0}, "on_each_pair's_order": {"agree": 3, "disagree": 0}, "mean_difference": 0.107, "mean_absolute_difference_as_percent_of_the_mean_size": 5.3, "mean_absolute_difference_in_changes_between_members_as_percent_of_their_mean_size": 25.2}, "B2GP-PLYP-D3(BJ) against ωB97M-V": {"on_each_member's_sign": {"agree": 3, "disagree": 0}, "on_each_pair's_order": {"agree": 3, "disagree": 0}, "mean_difference": 0.233, "mean_absolute_difference_as_percent_of_the_mean_size": 10.8, "mean_absolute_difference_in_changes_between_members_as_percent_of_their_mean_size": 7.9}, "CCSD(T) against ωB97M-V": {"on_each_member's_sign": {"agree": 3, "disagree": 0}, "on_each_pair's_order": {"agree": 3, "disagree": 0}, "mean_difference": 0.0967, "mean_absolute_difference_as_percent_of_the_mean_size": 4.5, "mean_absolute_difference_in_changes_between_members_as_percent_of_their_mean_size": 3.9}}}, {"quantity": "the threshold at 0 K of dissociative ionisation, in eV", "methods_and_checks": ["A threshold is the least energy that an electron has to bring for the parts at rest, with no barrier or resonance calculated, and a negative one means that the step gives out energy. Single points in PySCF, in a triple-zeta basis with diffuse functions (quadruple zeta for CCSD(T)), on ωB97X-D3(BJ) structures, with a shared spin–orbit shift and, unless the value is vertical, zero-point energy. A member may never have been made. Each ion has the lowest form that any start reached. Other isomers weren't searched for, and may lie lower. The check that follows covers only the members that are marked as within it. On 16 measured thresholds of dissociative ionisation (of halomethanes, three hydrides and three carbonyls), ωB97M-V is off by a mean of 0.25 eV (2.1%), which passes the limit of 3% that was set beforehand, as do its trends."], "members": [{"member": "e⁻ + GeHMe → GeMe⁺ + H + 2 e⁻", "ωB97M-V": 9.78, "PBE0-D3(BJ)": 9.8, "r²SCAN-D4": 9.94, "B2GP-PLYP-D3(BJ)": 9.77, "CCSD(T)": 9.92}, {"member": "e⁻ + GeH2Me → GeHMe⁺ (rearranged) + H + 2 e⁻", "note": "GeHMe⁺ has 1 stretched or broken Ge–H bond (2.23 Å) and 1 new C–H contact at a bonding distance (1.11 Å). So this value isn't comparable with an intact ion's.", "ωB97M-V": 10.44, "PBE0-D3(BJ)": 10.56, "r²SCAN-D4": 10.8, "B2GP-PLYP-D3(BJ)": 10.52, "CCSD(T)": 10.7}, {"member": "e⁻ + GeH3Me → GeH2Me⁺ + H + 2 e⁻", "ωB97M-V": 10.81, "PBE0-D3(BJ)": 10.78, "r²SCAN-D4": 10.92, "B2GP-PLYP-D3(BJ)": 10.78, "CCSD(T)": 10.95}], "agreement": {"margin": 0.05, "all methods": {"on_each_member's_sign": {"agree": 3, "disagree": 0}, "on_each_pair's_order": {"agree": 3, "disagree": 0}}, "PBE0-D3(BJ) against ωB97M-V": {"on_each_member's_sign": {"agree": 3, "disagree": 0}, "on_each_pair's_order": {"agree": 3, "disagree": 0}, "mean_difference": 0.0367, "mean_absolute_difference_as_percent_of_the_mean_size": 0.5, "mean_absolute_difference_in_changes_between_members_as_percent_of_their_mean_size": 14.6}, "r²SCAN-D4 against ωB97M-V": {"on_each_member's_sign": {"agree": 3, "disagree": 0}, "on_each_pair's_order": {"agree": 3, "disagree": 0}, "mean_difference": 0.21, "mean_absolute_difference_as_percent_of_the_mean_size": 2.0, "mean_absolute_difference_in_changes_between_members_as_percent_of_their_mean_size": 24.3}, "B2GP-PLYP-D3(BJ) against ωB97M-V": {"on_each_member's_sign": {"agree": 3, "disagree": 0}, "on_each_pair's_order": {"agree": 3, "disagree": 0}, "mean_difference": 0.0133, "mean_absolute_difference_as_percent_of_the_mean_size": 0.4, "mean_absolute_difference_in_changes_between_members_as_percent_of_their_mean_size": 10.7}, "CCSD(T) against ωB97M-V": {"on_each_member's_sign": {"agree": 3, "disagree": 0}, "on_each_pair's_order": {"agree": 3, "disagree": 0}, "mean_difference": 0.18, "mean_absolute_difference_as_percent_of_the_mean_size": 1.7, "mean_absolute_difference_in_changes_between_members_as_percent_of_their_mean_size": 11.7}}}, {"quantity": "the threshold at 0 K of dissociative attachment, with the electron on what remains, in eV", "methods_and_checks": ["A threshold is the least energy that an electron has to bring for the parts at rest, with no barrier or resonance calculated, and a negative one means that the step gives out energy. Single points in PySCF, in a triple-zeta basis with diffuse functions (quadruple zeta for CCSD(T)), on ωB97X-D3(BJ) structures, with a shared spin–orbit shift and, unless the value is vertical, zero-point energy. A member may never have been made. Each ion has the lowest form that any start reached. Other isomers weren't searched for, and may lie lower. Thresholds of attachment aren't checked against measurements."], "members": [{"member": "e⁻ + GeHMe → GeMe⁻ + H", "ωB97M-V": 2.17, "PBE0-D3(BJ)": 1.94, "r²SCAN-D4": 1.86, "B2GP-PLYP-D3(BJ)": 2.07, "CCSD(T)": 2.09}, {"member": "e⁻ + GeH2Me → GeHMe⁻ + H", "ωB97M-V": 1.6, "PBE0-D3(BJ)": 1.56, "r²SCAN-D4": 1.57, "B2GP-PLYP-D3(BJ)": 1.61, "CCSD(T)": 1.61}, {"member": "e⁻ + GeH3Me → GeH2Me⁻ + H", "ωB97M-V": 2.16, "PBE0-D3(BJ)": 2.14, "r²SCAN-D4": 2.14, "B2GP-PLYP-D3(BJ)": 2.21, "CCSD(T)": 2.22}], "agreement": {"margin": 0.05, "all methods": {"on_each_member's_sign": {"agree": 3, "disagree": 0}, "on_each_pair's_order": {"agree": 2, "disagree": 0, "too_close_to_tell": 1}}, "PBE0-D3(BJ) against ωB97M-V": {"on_each_member's_sign": {"agree": 3, "disagree": 0}, "on_each_pair's_order": {"agree": 2, "disagree": 0, "too_close_to_tell": 1}, "mean_difference": -0.0967, "mean_absolute_difference_as_percent_of_the_mean_size": 4.9, "mean_absolute_difference_in_changes_between_members_as_percent_of_their_mean_size": 36.8}, "r²SCAN-D4 against ωB97M-V": {"on_each_member's_sign": {"agree": 3, "disagree": 0}, "on_each_pair's_order": {"agree": 2, "disagree": 0, "too_close_to_tell": 1}, "mean_difference": -0.12, "mean_absolute_difference_as_percent_of_the_mean_size": 6.1, "mean_absolute_difference_in_changes_between_members_as_percent_of_their_mean_size": 50.9}, "B2GP-PLYP-D3(BJ) against ωB97M-V": {"on_each_member's_sign": {"agree": 3, "disagree": 0}, "on_each_pair's_order": {"agree": 2, "disagree": 0, "too_close_to_tell": 1}, "mean_difference": -0.0133, "mean_absolute_difference_as_percent_of_the_mean_size": 2.7, "mean_absolute_difference_in_changes_between_members_as_percent_of_their_mean_size": 26.3}, "CCSD(T) against ωB97M-V": {"on_each_member's_sign": {"agree": 3, "disagree": 0}, "on_each_pair's_order": {"agree": 2, "disagree": 0, "too_close_to_tell": 1}, "mean_difference": -0.00333, "mean_absolute_difference_as_percent_of_the_mean_size": 2.5, "mean_absolute_difference_in_changes_between_members_as_percent_of_their_mean_size": 24.6}}}]}